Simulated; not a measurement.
{"formula": "Rb2FeP2O6", "space_group": "C2/m", "property": "relaxed structure and formation energy", "method": {"name": "r²SCAN+U (U = 2.5 eV on Fe)", "program": "dft", "known_error": "On oxides and halides with a U in our tests, it missed measured formation enthalpies by 0.03 eV per atom and volumes by 1% on average. Its competing phases and elements may have used any of our builds. Put on one zero, their energies agreed within 0.13 meV per atom in nine of ten, but about one magnetic run in fifty ended in another state."}, "notes": ["A learned potential took the relaxation's first steps, and DFT finished it. No distortion of lower symmetry was looked for, except any that an order of spins or orbitals brings, so the crystal may be unstable against one.", "The hull is built from a list of measured and predicted phases of these elements, in the same method. Most of those were relaxed by a learned potential and then loosely by DFT, which in a few left the potential's cell as it was.", "The energies of the metals with a U, and of O₂, F₂ and Cl₂, each have a shift that is fitted to measured formation enthalpies.", "A label such as O1 counts that element's sites, in the structure's order.", "The formation energy is relative to bcc Rb, Fe's fitted energy, black P (measured enthalpies usually start from red P or else from white P, which lies higher) and O₂'s fitted energy.", "Our list of phases has no other structure of this formula, so none was compared.", "Its gap is called direct or indirect in the zone of the magnetic cell, which is twice as large as the crystal's primitive cell and folds its bands.", "In our tests on oxides, the gap in r²SCAN with a U missed measured ones by 0.5 eV on average, and was about as often too wide as too narrow.", "r²SCAN+U can choose the wrong magnetic order, or give one to a crystal that really has none."], "caution": "Some of these results are doubtful; see the notes after them.", "values": {"formation_energy_eV_per_atom": -2.267, "energy_above_hull_meV_per_atom": 41, "band_gap_eV": 3.44, "gap_is_direct": true, "least_direct_gap_eV": 3.44, "density_g_per_cm3": 4.14, "volume_Å3_per_atom": 14.01, "magnetic_order": "antiferromagnetic", "kind_of_order_is_decided_in_this_method": true, "net_moment_μB_per_formula_unit": 0.0, "dimensions_of_bonding": 3, "is_polar": false, "nearest_neighbours_Å": {"P–O": 1.53, "Fe–O": 2.08, "Rb–O": 2.89}, "neighbours": {"Rb": "12 O at 2.89 to 3.43 Å and 4 P (1 at 3.28, 2 at 3.31 and 1 at 3.41 Å) [3 more P at 3.88 to 3.89 Å]", "Fe": "6 O (2 at 2.08 and 4 at 2.24 Å) [FeO₆ octahedron]", "P": "3 O (2 at 1.53 and 1 at 1.54 Å), 1 P at 2.20 Å and 4 Rb (1 at 3.28, 2 at 3.31 and 1 at 3.41 Å)", "O1": "1 P at 1.54 Å, 1 Fe at 2.08 Å (P–O–Fe 159°) and 4 Rb (2 at 2.94, 1 at 3.05 and 1 at 3.43 Å)", "O2": "1 P at 1.53 Å, 1 Fe at 2.24 Å (P–O–Fe 164°) and 4 Rb at 2.89 to 3.29 Å"}, "shortest_distances_of_other_pairs_Å": {"Rb–Fe": 3.69, "Rb–Rb": 3.73}, "lowest_mixture_of_other_formulas": [{"formula": "Rb2FeP2O7", "space_group": "P-42_1m", "share_of_atoms": 0.745, "formation_energy_eV_per_atom": -2.417, "structure_is_by_analogy": true}, {"formula": "Rb5P3O10", "space_group": "C2/c", "share_of_atoms": 0.2, "formation_energy_eV_per_atom": -2.515, "structure_is_by_analogy": true}, {"formula": "Fe", "share_of_atoms": 0.029}, {"formula": "RbP11", "space_group": "P2_1/m", "share_of_atoms": 0.027, "formation_energy_eV_per_atom": -0.176, "structure_is_from": "the Materials Project"}], "energy_above_that_mixture_meV_per_atom": 41}, "structure": {"cell": {"a": 9.766, "b": 5.778, "c": 6.461, "beta": 122.26}, "sites": [["Rb", "4i", 0.226, 0, 0.6758], ["Fe", "2a", 0, 0, 0], ["P", "4i", 0.4295, 0, 0.2985], ["O", "4i", 0.2512, 0, 0.2256], ["O", "8j", 0.0239, 0.2787, 0.7795]], "relaxed_in": "r²SCAN+U (U = 2.5 eV on Fe)", "before_relaxation": {"source": "a calculated one from the Alexandria database", "space_group": "C2/m", "cell": {"a": 10.056, "b": 5.733, "c": 6.403, "beta": 119.99}, "sites": [["Rb", "4i", 0.2237, 0, 0.6747], ["Fe", "2a", 0, 0, 0], ["P", "4i", 0.4354, 0, 0.2989], ["O", "4i", 0.2633, 0, 0.2217], ["O", "8j", 0.0135, 0.275, 0.7757]]}}, "notes_on_the_results": {"notes": ["Through its 6 O, Fe shares corners with 6 P. Through its 3 O, P shares corners with 3 Fe. That count leaves out Rb.", "The lowest calculated mixture of competing phases rests on the fitted energy of Fe, with which that metal's compounds are usually off by 0.1 eV for each of its atoms, and seldom by over 0.3. Alloys and other metal-rich compounds of Fe are left out in r²SCAN+U, and one of them might lower the mixture.", "Occupations of the d shells' natural orbitals, out of 1 for each spin, with U = 2.5 eV on Fe: Fe, majority 1.00 × 3, 0.99 × 2 and minority 0.99, 0.10, 0.06, 0.03 × 2.", "The electrons with a U may settle in several states, and this is the lowest that a search found in this cell."]}, "run_times": {"relaxation_and_ground_state": ["The learned potential PET-OMat, first guess at the structure, which DFT may not use (11 atoms): 14 s on 4 vCPUs (AMD EPYC).", "r²SCAN+U single point, 13 runs: from 5 s (11 atoms, 45 k-points, light settings) to 38 s (11 atoms, 60 k-points, spin-polarised) on 4 vCPUs (Intel Xeon), summing to 4.0 min.", "r²SCAN+U single point, 5 runs (spin-polarised): from 6 s (22 atoms, 24 k-points, light settings) to 13 s (11 atoms, 288 k-points) on 16 vCPUs, summing to 48 s.", "r²SCAN+U search for the lowest filling of the orbitals, 2 runs (spin-polarised, light settings): 18 s (22 atoms, 9 k-points) and 31 s (11 atoms, 16 k-points) on 4 vCPUs (Intel Xeon).", "r²SCAN+U relaxation (11 atoms, 60 k-points, spin-polarised, 6 steps): 14 s on 16 vCPUs (Intel Xeon).", "r²SCAN+U single point with band energies, 2 runs (22 atoms, 144 k-points, spin-polarised): 21 s (bands at 78 k-points) and 25 s (bands at 31 k-points) on 16 vCPUs.", "Together these used 49 vCPU-minutes."]}}